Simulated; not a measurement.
{"material": "amorphous SiO₂/largely crystalline HfO₂ with an oxide layer of 75% Lu and 25% P", "family": "dipole layers between amorphous silica and largely crystalline hafnia", "design": {"dopant": "Lu", "codopant": "P", "share": 25}, "added_cations_1e14_per_cm2": {"Lu": 5.44, "P": 1.81}, "method": "Learned potentials made this structure. NEP89 quenched the two films, and PET-MAD relaxed them, and then, with every mass set to 25 u, melted the middle of the stack at 5000 K, held it at 3200 K for 4.5 ps, cooled it to 1400 K in 9 ps and then to 100 K, and relaxed it. r²SCAN at 500 eV (PAW, Γ point, dipole correction) then relaxed it for up to 12 steps, towards 0.12 eV/Å. Atoms tagged 0 stayed where the potentials put them, and those tagged 2 moved as one body. The undoped stacks' and crystalline oxides' values were calculated beforehand in the DFT code, with the same PAW files. A threshold shift is the vacuum step of a blank, which is the same stack with a layer of HfO₂, less this stack's. In trials with P alone, no chain of bonds joined the silica to the hafnia in 3 of 16 cells. The shift of such a cell is that of two separate faces with the oxide between them, and not of a bonded gate stack.", "check_against_measurements": "This method missed its check: for six elements, differences between mean shifts were 0.32 V off, where 0.25 was allowed and predicting no change gives 0.44. That supports a large change's direction, and not its size. The other quantities are unchecked. No measured shift was compared for Lu. No measured shift was compared for P.", "limits": "There is no silicon channel, gate metal or fixed charge, and the layer was put at the interface by hand. The potentials have no explicit long-range electrostatics. PET-MAD's energies favour large dipoles more than r²SCAN's do, so it probably exaggerates differences between layers. The slab's free faces can set its gap. The melt's height is fixed by an assumed volume for each oxide, which the added thickness mostly repeats.", "note": "This is one small glass. Its step scatters from glass to glass by 0.6 to 1.2 V, depending on the layer, so only the mean of many is a prediction. A state's shares are as the DFT code divides it among the atoms, and another division would give other shares.", "zero_of_the_shifts": "The blank only adds HfO₂ to HfO₂, which should shift nothing, yet its vacuum step lies 0.26 ± 0.05 V from that of the stack with no layer, for an unknown cause. So the zero of these shifts is unsure by about that much, and those from the blank were mostly more negative than the measured ones.", "threshold_shift_of_all_cells_V": {"mean": -0.301, "standard_error": 0.088, "cells": 125, "mean_from_the_stack_with_no_layer": -0.046}, "r2SCAN": {"vacuum_step_hafnia_less_silica_eV": -1.559, "slab_gap_eV": 3.873, "highest_filled_state_shares": {"Si": 0.01, "O": 0.85, "Hf": 0.0, "Lu": 0.13, "P": 0.0}, "lowest_empty_state_shares": {"Si": 0.0, "O": 0.39, "Hf": 0.61, "Lu": 0.0, "P": 0.0}, "threshold_shift_V": -0.236, "largest_force_left_eV_per_angstrom": 0.537, "dopants": {"Lu": {"effective_coordination_number": 5.66, "oxygen_bond_angstrom": 2.231, "share_of_its_oxygens_on_Si": 0.5, "share_of_its_oxygens_on_Hf": 0.46}, "P": {"effective_coordination_number": 3.93, "oxygen_bond_angstrom": 1.544, "share_of_its_oxygens_on_Si": 0.0, "share_of_its_oxygens_on_Hf": 0.5}}, "Si_O_Si_bridges": 42, "oxygens_on_one_Si": 11, "O_O_bonds": 0}, "structure_from_the_learned_potentials": {"cell_angstrom": [10.5, 10.5, 29.0], "elements": "Si O O Si O O Si O O O O O O O O O O O Si Si O Si O O O O Si Si O O Si O O Si Si O Si O Si Si O O O O Si Si O O O O O O O Si Si O O O Si Si Si O O Si O O O Si O O O Si O O O O Hf O O O O Hf O O O O Hf O O O O O O Hf O Hf O O Hf O O O O Hf Hf Hf Hf Hf O Hf Hf Hf Hf O Hf Hf Hf O Hf O O O O Hf O Hf O O O O O O O O O O Hf O O Hf O Hf O O Lu O P O Lu P O O O Lu Lu O O Lu O O O O O Lu O O", "tags": "0010011010001101100100001001101110110010011110000110110111001001011101011112112111121122221212222122122211212111212211221112211122121222112221121111111111111111111111", "positions_angstrom": [[9.808, 4.388, 5.856], [6.827, 3.411, 7.65], [6.507, 8.459, 12.116], [0.954, 9.727, 6.303], [6.502, 7.398, 5.307], [4.734, 6.82, 9.862], [3.046, 4.517, 9.055], [2.878, 5.903, 8.212], [8.57, 7.458, 9.616], [0.759, 0.532, 5.317], [5.803, 4.938, 5.859], [9.678, 7.114, 7.311], [3.711, 6.882, 12.408], [4.574, 1.149, 11.472], [9.866, 4.404, 7.47], [2.875, 8.328, 8.818], [10.116, 0.988, 11.628], [4.779, 7.23, 7.144], [6.358, 0.833, 6.291], [9.823, 10.294, 10.586], [8.28, 4.0, 5.461], [10.03, 7.358, 5.748], [0.396, 3.266, 5.363], [7.738, 0.859, 7.19], [6.387, 4.534, 9.926], [0.888, 8.255, 5.622], [6.811, 3.658, 6.053], [7.559, 9.636, 12.259], [0.664, 9.72, 9.851], [4.859, 0.7, 7.007], [0.218, 4.509, 8.792], [1.355, 7.503, 10.944], [6.534, 2.982, 11.989], [3.263, 0.778, 7.442], [5.852, 3.412, 8.906], [3.337, 4.803, 10.634], [3.914, 7.117, 8.487], [10.159, 9.804, 7.325], [6.082, 1.644, 11.178], [6.037, 6.415, 6.502], [4.265, 3.652, 8.468], [0.988, 9.916, 13.28], [6.051, 1.971, 9.588], [1.624, 3.757, 8.782], [4.299, 5.999, 11.222], [0.844, 1.93, 6.168], [7.196, 6.24, 7.661], [6.655, 10.052, 5.31], [10.175, 5.834, 5.181], [2.082, 1.424, 11.745], [10.279, 5.156, 10.092], [2.39, 1.992, 6.731], [9.01, 9.177, 11.478], [3.193, 0.689, 10.793], [7.415, 8.677, 5.704], [8.032, 9.984, 13.746], [0.416, 1.828, 13.997], [3.163, 0.896, 9.129], [9.21, 0.554, 7.837], [8.287, 7.394, 8.079], [0.842, 0.917, 12.697], [6.299, 2.237, 5.446], [8.869, 8.301, 5.06], [1.931, 8.714, 10.077], [10.222, 1.77, 7.368], [8.172, 5.222, 11.915], [7.106, 0.471, 11.478], [6.832, 4.525, 11.508], [7.6, 8.695, 7.347], [8.949, 0.438, 9.4], [2.43, 9.941, 6.971], [9.936, 1.57, 15.307], [8.427, 3.286, 18.727], [7.525, 5.996, 18.148], [6.198, 5.313, 20.259], [6.262, 9.018, 23.929], [2.569, 4.092, 18.546], [2.951, 3.178, 16.928], [2.764, 9.021, 23.931], [2.747, 5.398, 20.219], [6.118, 7.942, 20.035], [9.868, 9.552, 17.889], [2.885, 7.856, 19.946], [4.509, 6.615, 21.926], [1.012, 5.421, 18.116], [9.12, 5.057, 16.182], [4.507, 2.617, 23.503], [9.76, 6.579, 23.887], [1.011, 9.34, 22.117], [2.761, 3.766, 23.94], [5.598, 5.472, 12.113], [6.258, 1.324, 23.873], [6.223, 2.923, 16.921], [2.761, 10.455, 22.397], [1.003, 1.369, 21.918], [6.263, 10.456, 22.4], [4.507, 1.365, 21.917], [0.837, 8.273, 18.427], [9.762, 10.459, 22.403], [9.762, 9.023, 23.935], [9.745, 5.908, 20.215], [4.512, 9.338, 22.111], [8.011, 1.368, 21.921], [4.512, 7.871, 23.507], [1.206, 1.387, 19.835], [7.852, 1.376, 19.726], [1.008, 2.617, 23.507], [9.988, 4.055, 17.638], [6.256, 3.766, 23.93], [1.09, 6.718, 19.73], [7.875, 7.029, 19.877], [6.867, 1.222, 16.29], [8.014, 7.872, 23.508], [6.113, 2.624, 19.668], [6.259, 5.206, 22.406], [2.759, 5.207, 22.413], [6.554, 4.173, 18.485], [0.759, 3.099, 18.983], [1.011, 7.873, 23.512], [9.759, 1.327, 23.878], [3.285, 6.244, 15.991], [4.615, 5.302, 18.035], [4.028, 0.655, 18.001], [9.761, 5.209, 22.414], [8.014, 6.617, 21.925], [4.588, 6.787, 19.835], [9.767, 0.594, 20.076], [6.309, 0.206, 20.27], [8.012, 4.091, 22.12], [8.015, 9.34, 22.115], [3.041, 2.635, 19.852], [2.761, 6.578, 23.884], [10.205, 0.04, 15.849], [2.757, 1.324, 23.868], [1.01, 4.093, 22.125], [6.264, 6.576, 23.878], [7.986, 6.623, 16.186], [1.162, 0.333, 18.1], [4.506, 4.088, 22.115], [8.009, 2.62, 23.507], [9.758, 3.768, 23.94], [4.546, 1.274, 19.77], [2.791, 0.092, 20.289], [1.007, 6.62, 21.93], [9.544, 6.749, 11.366], [3.037, 9.578, 16.177], [4.094, 10.027, 15.121], [5.798, 6.462, 16.012], [5.694, 7.326, 13.596], [4.473, 6.444, 16.836], [7.96, 0.541, 17.829], [2.941, 9.578, 11.069], [3.548, 0.878, 14.658], [2.022, 8.059, 12.953], [2.303, 1.343, 16.401], [7.738, 7.234, 14.36], [8.799, 8.608, 19.244], [2.851, 9.286, 18.352], [9.168, 8.206, 16.508], [8.359, 1.856, 15.193], [4.436, 7.669, 17.801], [0.124, 2.556, 16.423], [0.087, 7.317, 13.304], [9.596, 8.817, 14.416], [4.152, 8.892, 14.08], [5.542, 10.262, 15.673]]}, "structure_after_r2SCAN": {"cell_angstrom": [10.5, 10.5, 29.0], "elements": "Si O O Si O O Si O O O O O O O O O O O Si Si O Si O O O O Si Si O O Si O O Si Si O Si O Si Si O O O O Si Si O O O O O O O Si Si O O O Si Si Si O O Si O O O Si O O O Si O O O O Hf O O O O Hf O O O O Hf O O O O O O Hf O Hf O O Hf O O O O Hf Hf Hf Hf Hf O Hf Hf Hf Hf O Hf Hf Hf O Hf O O O O Hf O Hf O O O O O O O O O O Hf O O Hf O Hf O O Lu O P O Lu P O O O Lu Lu O O Lu O O O O O Lu O O", "tags": "0010011010001101100100001001101110110010011110000110110111001001011101011112112111121122221212222122122211212111212211221112211122121222112221121111111111111111111111", "positions_angstrom": [[9.808, 4.388, 5.856], [6.827, 3.411, 7.65], [6.362, 8.642, 11.971], [0.954, 9.727, 6.303], [6.502, 7.398, 5.307], [4.774, 6.797, 9.816], [3.036, 4.511, 9.038], [2.878, 5.903, 8.212], [8.58, 7.488, 9.628], [0.759, 0.532, 5.317], [5.803, 4.938, 5.859], [9.678, 7.114, 7.311], [3.718, 6.891, 12.293], [4.627, 1.018, 11.432], [9.866, 4.404, 7.47], [2.844, 8.304, 8.821], [10.141, 1.08, 11.592], [4.779, 7.23, 7.144], [6.358, 0.833, 6.291], [9.793, 10.329, 10.623], [8.28, 4.0, 5.461], [10.03, 7.358, 5.748], [0.396, 3.266, 5.363], [7.738, 0.859, 7.19], [6.4, 4.534, 9.904], [0.888, 8.255, 5.622], [6.811, 3.658, 6.053], [7.424, 9.756, 12.273], [0.607, 9.696, 9.896], [4.859, 0.7, 7.007], [0.197, 4.504, 8.807], [1.327, 7.481, 10.95], [6.395, 3.013, 11.989], [3.263, 0.778, 7.442], [5.845, 3.422, 8.892], [3.356, 4.777, 10.614], [3.914, 7.117, 8.487], [10.159, 9.804, 7.325], [6.063, 1.669, 11.144], [6.037, 6.415, 6.502], [4.265, 3.652, 8.468], [1.037, 9.996, 13.109], [6.032, 1.98, 9.564], [1.608, 3.76, 8.79], [4.319, 5.978, 11.159], [0.844, 1.93, 6.168], [7.196, 6.24, 7.661], [6.655, 10.052, 5.31], [10.175, 5.834, 5.181], [2.144, 1.498, 11.569], [10.268, 5.182, 10.092], [2.39, 1.992, 6.731], [8.976, 9.287, 11.654], [3.24, 0.647, 10.724], [7.415, 8.677, 5.704], [7.729, 10.13, 13.825], [0.683, 1.964, 13.876], [3.194, 0.892, 9.094], [9.21, 0.554, 7.837], [8.287, 7.394, 8.079], [0.953, 1.015, 12.558], [6.299, 2.237, 5.446], [8.869, 8.301, 5.06], [1.884, 8.686, 10.075], [10.222, 1.77, 7.368], [8.218, 5.093, 11.874], [7.206, 0.618, 11.461], [6.828, 4.508, 11.485], [7.6, 8.695, 7.347], [8.933, 0.424, 9.403], [2.43, 9.941, 6.971], [9.985, 1.821, 15.046], [8.445, 3.201, 18.318], [7.949, 5.719, 17.592], [6.278, 5.289, 19.674], [6.326, 8.992, 23.384], [2.576, 4.116, 18.073], [3.021, 3.263, 16.446], [2.828, 8.994, 23.386], [2.856, 5.418, 19.701], [6.234, 7.871, 19.364], [9.902, 9.654, 17.508], [2.976, 7.88, 19.451], [4.572, 6.589, 21.382], [1.169, 5.569, 17.611], [9.492, 5.134, 15.637], [4.571, 2.591, 22.958], [9.824, 6.553, 23.343], [1.074, 9.314, 21.573], [2.824, 3.74, 23.396], [5.637, 5.519, 12.057], [6.322, 1.298, 23.329], [6.384, 2.775, 16.368], [2.825, 10.429, 21.852], [1.067, 1.343, 21.373], [6.326, 10.429, 21.856], [4.57, 1.338, 21.372], [0.905, 8.365, 17.981], [9.826, 10.433, 21.859], [9.826, 8.996, 23.391], [9.852, 5.735, 19.613], [4.575, 9.312, 21.567], [8.075, 1.342, 21.377], [4.576, 7.845, 22.962], [1.255, 1.463, 19.308], [7.883, 1.353, 19.183], [1.072, 2.591, 22.963], [9.93, 4.366, 17.411], [6.319, 3.74, 23.386], [1.192, 6.799, 19.228], [7.964, 6.9, 19.319], [7.049, 1.082, 15.635], [8.077, 7.845, 22.963], [6.114, 2.609, 19.122], [6.323, 5.18, 21.862], [2.823, 5.18, 21.868], [6.616, 4.059, 17.892], [0.775, 3.253, 18.602], [1.075, 7.847, 22.968], [9.822, 1.301, 23.333], [3.762, 6.39, 15.141], [4.73, 5.349, 17.428], [4.026, 0.681, 17.499], [9.824, 5.183, 21.869], [8.078, 6.591, 21.381], [4.656, 6.774, 19.288], [9.81, 0.536, 19.506], [6.337, 0.185, 19.74], [8.075, 4.065, 21.576], [8.079, 9.314, 21.57], [3.07, 2.635, 19.342], [2.825, 6.552, 23.339], [10.152, 0.24, 15.514], [2.82, 1.298, 23.324], [1.074, 4.067, 21.581], [6.328, 6.55, 23.333], [8.298, 6.631, 15.604], [1.206, 0.425, 17.608], [4.57, 4.062, 21.571], [8.073, 2.594, 22.963], [9.822, 3.742, 23.395], [4.585, 1.263, 19.237], [2.813, 0.104, 19.77], [1.07, 6.594, 21.385], [9.512, 6.734, 11.438], [2.908, 9.665, 15.677], [4.064, 10.12, 14.731], [6.131, 6.64, 15.718], [5.663, 7.373, 13.436], [4.684, 6.523, 16.305], [8.011, 0.479, 17.312], [2.92, 9.566, 11.019], [3.601, 0.985, 14.231], [2.087, 8.058, 12.957], [2.243, 1.491, 15.869], [7.901, 7.286, 13.814], [8.93, 8.483, 18.806], [2.872, 9.348, 17.85], [9.261, 8.297, 16.078], [8.471, 2.09, 14.661], [4.394, 7.702, 17.262], [0.082, 2.746, 16.219], [0.143, 7.383, 13.332], [9.645, 9.077, 14.061], [4.143, 8.998, 13.695], [5.467, 10.268, 15.363]]}, "run_times": ["melt and quench of 2 cells with the learned potential PET-MAD, 64 runs (166 atoms): 4,031 to 7,036 s each on 4 vCPUs (AMD EPYC).", "r²SCAN relaxation, 126 runs (166 atoms): 109 to 1,159 s each on 16 vCPUs (AMD EPYC, Intel Xeon).", "HSE06 single point, 4 runs (166 atoms): 487 to 1,197 s each on 16 vCPUs (AMD EPYC, Intel Xeon)."]}